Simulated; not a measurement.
{"formula": "Sb2Se3", "space_group": "R-3m", "property": "surface energy and band edges", "of": {"face": "(0 0 0 1)", "termination": "Se, with Sb at 1.54 Å beneath it as cut"}, "method": {"name": "r²SCAN+rVV10 on a slab, with HSE06 for the band edges that are marked so", "program": "dft", "known_error": "In our tests on ten faces, ionisation energies were on average 0.4 eV off in HSE06 and 0.8 in r²SCAN, and up to 1.1 and 1.7 too low (MgO), and seven faces' affinities 0.3 and 0.4 eV off on average, and up to 0.9 and 1.2; the surface energy is untested."}, "notes": ["Layers, chains or molecules can stay where the learned potential left them, with forces under the limit, so the outer atoms' moves are unsure.", "The cut breaks no bond between nearest neighbours.", "The slab is bare and stoichiometric. A learned potential (PET-OMat) chose its cut and starting positions, from which r²SCAN+rVV10 relaxed it, with its middle held. A reconstruction may have been missed.", "The remaining notes are on the crystal's structure and ground state.", "With spin–orbit coupling a gap in r²SCAN+rVV10 is usually too narrow, so it needn't be nearer the real one than the gap without."], "caution": "Some of these results are doubtful; see the notes after them.", "structure": {"cell": {"a": 4.03, "c": 28.992}, "sites": [["Sb", "6c", 0, 0, 0.3981], ["Se", "3a", 0, 0, 0], ["Se", "6c", 0, 0, 0.2153]], "relaxed_in": "r²SCAN+rVV10", "starting_structure": "a calculated one from the Open Quantum Materials Database", "slab": {"atoms": 15, "thickness_A": 29.0, "surface_cell": {"a": 4.03, "b": 4.03, "gamma": 120.0}}}, "values": {"surface_energy_J_per_m2": 0.16, "cleavage_energy_meV_per_A2": 20.1, "ionisation_energy_eV": 5.12, "electron_affinity_eV": 4.97, "ionisation_energy_hse06_eV": 5.23, "electron_affinity_hse06_eV": 4.9, "gap_at_face_eV": 0.15, "tensile_surface_stress_averaged_over_directions_N_per_m": 0.2, "outer_atoms_move_out_from_slab_middle_A": {"Se": -0.01}}, "measured": ["Measured on Sb2Se3 (Pnma): electron affinity 4.15 eV.", "Measured on Sb2Se3 (orthorhombic, Pbnm setting, Pnma): ionisation energy 5.13 eV ((100) face, XPS valence band edge and secondary electron cut-off)."], "ground_state": {"method": "r²SCAN+rVV10", "program": "dft", "energy_above_hull_meV_per_atom": 17, "magnetic_order": "none"}, "notes_on_the_results": {"notes": ["The values leave out spin–orbit coupling, which takes the crystal's gap from 0.15 to 0.00 eV, and can move both band edges. If it inverts the bands, the real face may have states that cross the gap.", "The remaining notes are on the crystal's structure and ground state.", "The crystal lies 17 meV per atom above another structure of this formula, a measured one (COD 1537807) in space group Pnma, whose strongest bonds, judged by their lengths, form chains.", "In r²SCAN+rVV10, a gap as narrow as this crystal's is often half the real one, or less."]}, "run_times": {"this_property": ["The learned potential PET-OMat, first guess at the structure, which DFT may not use (5 atoms): 8 s on 4 vCPUs (Intel Xeon).", "The learned potential PET-OMat, screening and relaxations of candidate slabs, 3 runs (at most 128 atoms): from 38 s (1 face) to 1.9 min (14 faces) on 16 vCPUs (AMD EPYC), summing to 3.3 min.", "r²SCAN+rVV10 relaxation in a fixed cell (10 atoms, 36 k-points, cell with vacuum, 4 steps): 12 s on 4 vCPUs (AMD EPYC).", "r²SCAN+rVV10 relaxation in a fixed cell, 4 runs (cell with vacuum): from 8 s (15 atoms, 36 k-points, 2 steps) to 73 s (45 atoms, 12 k-points, 7 steps) on 16 vCPUs (AMD EPYC), summing to 2.9 min.", "r²SCAN+rVV10 single point, 7 runs: from 6 s (10 atoms, 16 k-points, cell with vacuum) to 27 s (30 atoms, 4 k-points, cell with vacuum) on 4 vCPUs (AMD EPYC), summing to 95 s.", "r²SCAN+rVV10 single point, 3 runs (cell with vacuum): from 17 s (30 atoms, 21 k-points) to 35 s (45 atoms, 14 k-points) on 16 vCPUs (AMD EPYC), summing to 72 s.", "r²SCAN+rVV10 single point with band energies, 2 runs (cell with vacuum): 10 s (15 atoms, 49 k-points, bands at 16 k-points) and 1.7 min (45 atoms, 14 k-points, bands at 24 k-points) on 16 vCPUs (AMD EPYC).", "r²SCAN+rVV10 single point with band energies, 2 runs (5 atoms, bands at 1 k-point): 6 s (121 k-points) and 6 s (147 k-points) on 4 vCPUs (AMD EPYC).", "HSE06 single point with band energies, 3 runs (5 atoms, 121 k-points): from 12 s to 34 s (both of those: bands at 3 k-points) on 16 vCPUs, summing to 62 s.", "HSE06 single point, 2 runs (cell with vacuum): 28 s (10 atoms, 16 k-points) and 19 min (30 atoms, 4 k-points) on 16 vCPUs (AMD EPYC).", "Together these used 8.0 vCPU-hours.", "These runs were for 3 cuts of its faces together."]}}